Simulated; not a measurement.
{"formula": "GaAs", "space_group": "F-43m", "property": "point defect", "of": {"defect": "interstitial Ru"}, "method": {"name": "DD-RSH-CAM supercell at one k-point, with the atoms relaxed from where r²SCAN left them after a search in PBEsol, and corrected for its size, with r²SCAN's changes of energy in a larger supercell of 128 atoms", "program": "VASP 6.6.1, with our DFT code for the band gap and the permittivities, and pydefect 0.10.1 for the correction", "known_error": "Only four levels of V to Ni in semiconductors were checked, which were 0.5 eV from measured ones on average and up to 1.2; those tests had no larger supercell, no relaxation in the hybrid and no 4d or 5d guest. This method failed a later check on impurities of many sorts, though it would have passed without the cases in Ge. It missed 6 of 24 measured levels, and we allowed at most a fifth. With each missed one put at a band edge, it was off by 19% of the gap on average, and a guess of mid-gap by 28%. That leaves out 82 more, which it hadn't settled or hadn't been run for. Of the 17 in hosts other than Ge it missed 3, and was off by 14%, against that guess's 25%."}, "notes": ["Each charge's spin was chosen at a k-point that splits degenerate levels, and in PBEsol unless another came close there, so a higher one may be the true one. Only its likeliest places were calculated, so a lower one may have been missed. Only the nearest neighbours are listed, so longer bonds may be left out."], "caution": "Some of these results are doubtful; see the notes after them.", "values": {"host_band_gap_eV": 1.53, "stable_charges": null, "transition_levels": [{"charges": "+2/+1", "above_valence_band_eV": 0.26, "below_conduction_band_eV": 1.27}, {"charges": "+1/-1", "above_valence_band_eV": null, "below_conduction_band_eV": null}], "capture_of_a_carrier": {"charge_before": 2, "captures": "electron", "zero_phonon_line_eV": 1.27, "relaxation_energy_eV": 0.19, "mean_phonon_energy_meV": 21, "huang_rhys_factor": 9.3, "classical_barrier_to_nonradiative_capture_eV": 1.5, "emission_peak_if_radiative_eV": 1.08, "emission_width_at_300_K_eV": 0.24}}, "structure": {"cell": {"a": 5.666}, "sites": [["Ga", "4a", 0, 0, 0], ["As", "4c", 0.25, 0.25, 0.25]], "relaxed_in": "r²SCAN", "starting_structure": "a measured one from the Crystallography Open Database"}, "ground_state": {"method": "r²SCAN", "program": "our DFT code", "energy_above_hull_meV_per_atom": 0, "magnetic_order": "none"}, "notes_on_the_results": {"notes": ["Charges from +4 to −4 were calculated, in a supercell of 54 atoms whose images lie 12.0 Å apart. There, at one mean-value k-point, away from Γ, VASP relaxed 28 defect structures with PBEsol, and then, with r²SCAN, the best at each charge that the defect held. A relaxation stops, often at its first step in the second functional, once it is predicted to gain under 4 meV more in the first or 8 meV in the second, and that gain is counted. One that runs out of steps may have up to 50 meV left. The size correction (after Kumagai and Oba) uses a static permittivity of 13.6.", "VASP then relaxed the perfect cell and nine of the defect's structures in DD-RSH-CAM, on the same lattice. The perfect cell's atoms hardly moved. The valence-band top is the perfect cell's highest level, moved by r²SCAN's step from its k-point to the true top, and the gap of 1.5 eV is DD-RSH-CAM's by our DFT code. DD-RSH-CAM's share of exact exchange falls from 100% at short range to 9% at long range, which is the inverse of the crystal's electronic permittivity, and is half way between at 0.4 Å.", "At a charge of 0 it was run only without spin, between two states that have spin. So a lower state there may have been missed, and the level that skips it isn't settled.", "With r²SCAN, VASP also relaxed the states that are stable or nearly so in a larger supercell, of 128 atoms whose images lie 16.0 Å apart, and corrected them likewise. That changed their energies by −0.10 eV at +2, +0.02 eV at +1, +0.10 eV at 0 and −0.03 eV at −1. DD-RSH-CAM wasn't run in that cell, and its energies at those charges are given the same changes. A still larger cell might move a level by up to as much again, either way.", "As the Fermi level rises through the gap, the defect's charge seems to go from +2 to +1, then −1. (+2/+1) lies 0.26 eV above the valence-band top and 1.27 eV below the conduction-band bottom. (+1/−1) isn't settled, and came out 1.40 eV above the valence-band top and 0.13 eV below the conduction-band bottom. It takes more than one electron at once, but there the charge 0 lies 0.08 eV higher, so near that a negative U isn't shown.", "Counting from the valence-band top, the study from r²SCAN's energies, in HSE06's gap of 1.4 eV, has (+2/+1) at 0.24 eV; (+1/0) at 1.14 eV; (0/−1) at 1.14 eV. That puts (+2/+1) 1.11 eV, (+1/0) 0.21 eV and (0/−1) 0.21 eV below HSE06's conduction-band bottom.", "At a charge of +2, it has 4 Ga at 2.58 to 2.67 Å and 6 As at 2.76 to 2.81 Å. At a charge of +1, with one unpaired electron and 85% of the atoms' spin on one Ru, it has 4 Ga at 2.55 to 2.62 Å and 6 As at 2.73 to 2.95 Å. At a charge of −1, with one unpaired electron and 85% of the atoms' spin on one Ru, it has 4 Ga at 2.47 to 2.54 Å and 5 As at 2.59 to 2.82 Å.", "At a charge of −2 it can rearrange, but the best such structure that was found misses being stable by 0.59 eV where it comes nearest: it has 3 Ga at 2.35 to 2.46 Å and 4 As at 2.44 to 2.70 Å, and one As atom has moved 1.0 Å away from it.", "The defect's own relaxation in DD-RSH-CAM gained 0.02 eV at +4, 0.02 eV at +3, 0.03 eV at +2, 0.01 eV at +1, 0.01 eV at 0, 0.01 eV at −1, 0.02 eV at −2, 0.02 eV at −3 and 0.03 eV at −4.", "At a charge of +2 the defect can capture an electron from the conduction-band bottom, which frees 1.27 eV. The atoms then move, by 3.2 amu^½ Å in mass-weighted distance, and give 0.19 eV to phonons, so the emission peaks at 1.08 eV. By the forces that set off that motion, the phonons' mean energy is 21 meV, and so the Huang–Rhys factor is 9.3. That makes the band 0.15 eV wide at half its height in the cold, and 0.24 eV at 300 K. The two states' parabolas cross 1.5 eV up, which is the classical barrier to capture without light. Any error in DD-RSH-CAM's gap passes into these energies. Stiff modes rule the phonons' mean energy, so the Huang–Rhys factor is a lower bound. This isn't the light of a transition within Ru's own d or f shells, which wasn't calculated. This hybrid's light wasn't checked against measurement.", "Where Ru has a partly filled d or f shell, its levels are less sure, since its starting structures and spins come from semilocal functionals, and a hybrid too can misplace such a shell. That near the valence-band top, and at so high a charge, (+2/+1) may not lie in the gap at all, given the error of the correction for the cell's size.", "This defect has no settled list of stable charges in HSE06 or DD-RSH-CAM, so the functionals aren't compared on those, or on whether it has donor or acceptor levels. The one level that can be compared is (+2/+1): r²SCAN, HSE06 and DD-RSH-CAM put it 18%, 22% and 17% of the way up their gaps, and differ by 5% of the gap. Levels that aren't settled in HSE06 or DD-RSH-CAM are left out of this comparison, and the functionals may differ more on those. These results aren't independent: each hybrid starts from r²SCAN's structures and spins and tries no other charge, and r²SCAN takes HSE06's band edges.", "Across a series of dopants between the atoms in this crystal, r²SCAN, HSE06 and DD-RSH-CAM mostly agree on the trend of the levels that all three give as values. Among 16 dopants, 66 pairs of those levels have the same charges and lie at least 5% of the gap apart in some functional, and all three put 65 of these pairs in the same order. That leaves out any level that one of them doesn't settle, on which they may agree less. On whether a dopant can turn positive, negative, both or neither anywhere in the gap, they agree for 18 of the 18 whose stable charges all three give.", "The remaining notes are on the crystal's structure and ground state.", "At its size, the gap in r²SCAN is typically 20 to 40% too narrow, by our tests, and can be under half the real one."]}, "run_times": {"this_property": ["Our DFT code, r²SCAN DFPT permittivity and Born charges with their ground state (2 atoms, 8×8×8 k-mesh, further k-points of its own for the field's response): 8 s on 4 vCPUs (Intel Xeon).", "Our DFT code, RPA@r²SCAN dielectric matrix at one q-point with its ground state (2 atoms, 2×2×2 k-mesh, 408 empty bands, 150 eV screening cutoff): 3 s on 4 vCPUs (Intel Xeon).", "Our DFT code, DD-RSH-CAM single point (2 atoms, 7×7×7 k-mesh): 7 s on 16 vCPUs (Intel Xeon).", "Our DFT code, DD-RSH-CAM's screened stand-in single point with band energies (2 atoms, 7×7×7 k-mesh, bands at 1 k-point): 9 s on 16 vCPUs (Intel Xeon).", "Our DFT code, r²SCAN single point (2 atoms, 6×6×6 k-mesh): 3 s on 4 vCPUs (AMD EPYC).", "Our DFT code, HSE06 single point with band energies (2 atoms, 7×7×7 k-mesh, bands at 1 k-point): 8 s on 16 vCPUs (AMD EPYC).", "Our DFT code, r²SCAN single point with band energies (2 atoms, 7×7×7 k-mesh, bands at 4 k-points): 4 s on 4 vCPUs (AMD EPYC).", "Our DFT code, r²SCAN DFPT Γ-point phonons, permittivity and Born charges with their ground state (2 atoms, 8×8×8 k-mesh, further k-points of its own for the field's response): 16 s on 4 vCPUs (Intel Xeon).", "pydefect, finite-size charge corrections, 46 runs: 1 to 3 s each on 4 vCPUs, summing to 1.7 min.", "Its runs, timed or not, include those on the perfect crystal, and the semilocal search for the defect's structures."]}}